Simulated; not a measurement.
{"formula": "Cu3NbSe4", "space_group": "P-43m", "property": "relaxed structure and ground state", "method": {"name": "r²SCAN+D4", "program": "dft", "in_general": "The crystal is relaxed with density functional theory in a plane-wave PAW code, using r²SCAN+D4, with spin. That is r²SCAN, a meta-GGA functional, with the D4 correction for dispersion forces. DFT starts from a learned potential's guess (PET-MAD or PET-OMat) where that lies near the starting structure, and from the starting structure too where the guess goes far. A few collinear magnetic orders are tried wherever a moment survives, and the relaxation keeps the starting symmetry unless such an order lowers it. All this is at 0 K, for perfectly ordered crystals, without zero-point energy, spin–orbit coupling or a Hubbard U. D4 adds an attraction between pairs of atoms, whose strength goes by their elements, their numbers of neighbours and their estimated charges, and a term for triples. For many elements the pairs' strength can change abruptly with the number of neighbours, which put steps of up to 40 meV per atom in the energies of their measured crystals as we scaled the cells. Such steps turned up with Be, Na, Mg, K, Ca, Cr, Mn, Fe, Co, Ni, Rb, Sr, Tc, Ru, Pd, In, Sn, Cs, Ba, Eu, Re, Os, Tl and Pb, though seldom with some of them. Smaller ones, of up to about 7 meV per atom, also turned up with some of the other elements, most often Mo and W."}, "values": {"volume_Å3_per_atom": 22.23, "density_g_per_cm3": 5.6, "formation_energy_eV_per_atom": -0.584, "band_gap_eV": 1.53, "least_direct_gap_eV": 1.97, "magnetic_order": "none"}, "structure": {"cell": {"a": 5.623}, "sites": [["Cu", "3c", 0, 0.5, 0.5], ["Nb", "1b", 0.5, 0.5, 0.5], ["Se", "4e", 0.2487, 0.2487, 0.2487]], "relaxed_in": "r²SCAN+D4", "starting_structure": "a calculated one from the Materials Project", "before_relaxation": {"space_group": "P-43m", "cell": {"a": 5.665}, "sites": [["Cu", "3c", 0, 0.5, 0.5], ["Nb", "1b", 0.5, 0.5, 0.5], ["Se", "4e", 0.2499, 0.2499, 0.2499]]}}, "notes_on_the_results": {"notes": ["Relaxed Cu₃NbSe₄: space group P-43m, 8 atoms in the primitive cell, 22.23 Å³ per atom, 5.60 g/cm³", "Neighbours: Cu has 4 Se at 2.44 Å and 2 Nb at 2.81 Å [CuSe₄ tetrahedron]. Nb has 4 Se at 2.45 Å and 6 Cu at 2.81 Å [NbSe₄ tetrahedron]. Se has 3 Cu at 2.44 Å and 1 Nb at 2.45 Å. The shortest Cu–Cu distance is 3.98 Å.", "Formation energy: −0.584 eV per atom, from fcc Cu (space group Fm-3m), bcc Nb (space group Im-3m) and trigonal Se (space group P3_121).", "Magnetism: no moments survive from a start with parallel spins.", "Band gap (r²SCAN+D4): 1.53 eV, indirect, from R to X. The least direct gap is 1.97 eV, at X."]}, "run_times": {"this_calculation": ["r²SCAN+D4 single point, 2 runs (8 atoms): 8 s (54 k-points, spin-polarised) and 8 s (256 k-points) on 4 vCPUs (AMD EPYC).", "r²SCAN+D4 relaxation (8 atoms, 54 k-points, 5 steps): 11 s on 4 vCPUs (AMD EPYC).", "r²SCAN+D4 single point with band energies, 3 runs (8 atoms, 54 k-points): from 6 s (bands at 7 k-points) to 13 s (bands at 36 k-points) on 4 vCPUs (AMD EPYC), summing to 26 s.", "Together these used 3.5 vCPU-minutes."]}}